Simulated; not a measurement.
{"material": "amorphous SiO₂/largely crystalline HfO₂ with an oxide layer of 75% W and 25% Nb", "family": "dipole layers between amorphous silica and largely crystalline hafnia", "design": {"dopant": "W", "codopant": "Nb", "share": 25}, "added_cations_1e14_per_cm2": {"Nb": 1.81, "W": 5.44}, "method": "Learned potentials made this structure. NEP89 quenched the two films, and PET-MAD relaxed them, and then, with every mass set to 25 u, melted the middle of the stack at 5000 K, held it at 3200 K for 4.5 ps, cooled it to 1400 K in 9 ps and then to 100 K, and relaxed it. r²SCAN at 500 eV (PAW, Γ point, dipole correction) then relaxed it for up to 12 steps, towards 0.12 eV/Å. Atoms tagged 0 stayed where the potentials put them, and those tagged 2 moved as one body. The undoped stacks' and crystalline oxides' values were calculated beforehand in the DFT code, with the same PAW files. A threshold shift is the vacuum step of a blank, which is the same stack with a layer of HfO₂, less this stack's.", "check_against_measurements": "This method missed its check: for six elements, differences between mean shifts were 0.32 V off, where 0.25 was allowed and predicting no change gives 0.44. That supports a large change's direction, and not its size. The other quantities are unchecked. No measured shift was compared for Nb. No measured shift was compared for W.", "limits": "There is no silicon channel, gate metal or fixed charge, and the layer was put at the interface by hand. The potentials have no explicit long-range electrostatics. PET-MAD's energies favour large dipoles more than r²SCAN's do, so it probably exaggerates differences between layers. The slab's free faces can set its gap. The melt's height is fixed by an assumed volume for each oxide, which the added thickness mostly repeats.", "note": "This is one small glass. Its step scatters from glass to glass by 0.6 to 1.2 V, depending on the layer, so only the mean of many is a prediction. A state's shares are as the DFT code divides it among the atoms, and another division would give other shares.", "zero_of_the_shifts": "The blank only adds HfO₂ to HfO₂, which should shift nothing, yet its vacuum step lies 0.26 ± 0.05 V from that of the stack with no layer, for an unknown cause. So the zero of these shifts is unsure by about that much, and those from the blank were mostly more negative than the measured ones. This layer's mean shift is negative from the blank and positive from the stack with no layer, so the calculation doesn't show which way it moves a threshold.", "threshold_shift_of_all_cells_V": {"mean": -0.154, "standard_error": 0.077, "cells": 127, "mean_from_the_stack_with_no_layer": 0.11}, "r2SCAN": {"vacuum_step_hafnia_less_silica_eV": -0.752, "slab_gap_eV": 2.318, "highest_filled_state_shares": {"O": 0.95, "Si": 0.0, "Hf": 0.05, "Nb": 0.0, "W": 0.0}, "lowest_empty_state_shares": {"O": 0.38, "Si": 0.01, "Hf": 0.0, "Nb": 0.05, "W": 0.56}, "threshold_shift_V": -0.818, "largest_force_left_eV_per_angstrom": 0.046, "dopants": {"Nb": {"effective_coordination_number": 5.48, "oxygen_bond_angstrom": 1.981, "share_of_its_oxygens_on_Si": 0.0, "share_of_its_oxygens_on_Hf": 0.36}, "W": {"effective_coordination_number": 4.44, "oxygen_bond_angstrom": 1.831, "share_of_its_oxygens_on_Si": 0.09, "share_of_its_oxygens_on_Hf": 0.26}}, "Si_O_Si_bridges": 47, "oxygens_on_one_Si": 2, "O_O_bonds": 0}, "structure_from_the_learned_potentials": {"cell_angstrom": [10.5, 10.5, 31.0], "elements": "O Si Si O O Si Si O O Si O O O O O O Si Si O O O O O Si O O O O O Si O O Si Si Si O O O O O Si O Si O O Si O Si O O O O O O Si Si Si O Si O Si O O O O O Si Si Si O O O O O O O Hf O O Hf Hf O Hf O Hf O O Hf O O O Hf O O Hf O Hf O O Hf O O O O Hf O O O Hf Hf O O O Hf O Hf O Hf O O O Hf O Hf O Hf O O O Hf O O Hf O O Hf O Hf O O O Hf O O Nb O O W W O O O O W O O O O O O W W O O O O O O O Nb W O O O O", "tags": "0111011010010010000011001111000001011000110100110100011000110100110110001221211212112121121222211112112222122112222121112112211212111221221121221111111111111111111111111111111", "positions_angstrom": [[3.617, 1.126, 7.605], [0.083, 1.903, 11.886], [7.963, 0.576, 12.079], [7.991, 0.696, 10.457], [2.63, 7.328, 5.779], [7.021, 5.588, 11.828], [3.063, 1.372, 11.652], [6.095, 4.151, 6.016], [7.374, 6.81, 12.88], [1.507, 3.139, 6.401], [9.418, 0.23, 6.232], [2.154, 8.483, 10.202], [2.141, 4.634, 6.162], [0.182, 6.115, 6.224], [6.106, 2.837, 10.364], [10.441, 2.784, 6.069], [6.279, 2.517, 6.206], [1.749, 6.162, 6.555], [7.219, 9.412, 7.084], [8.988, 1.961, 8.155], [3.227, 10.295, 11.972], [9.454, 0.993, 12.615], [2.459, 2.173, 5.505], [8.832, 9.543, 7.185], [6.368, 4.244, 12.487], [4.476, 8.168, 11.392], [8.543, 7.866, 10.828], [5.099, 2.886, 14.767], [9.32, 8.074, 6.789], [2.61, 7.685, 8.874], [4.846, 8.746, 6.545], [6.202, 2.205, 7.805], [6.778, 5.261, 7.006], [8.32, 8.086, 12.446], [9.443, 6.507, 7.16], [10.409, 1.567, 10.297], [6.813, 1.596, 12.588], [1.699, 2.822, 7.996], [9.465, 6.393, 8.792], [7.808, 2.2, 5.754], [0.626, 7.156, 12.524], [5.971, 6.172, 10.748], [3.26, 8.761, 6.322], [0.296, 6.575, 11.038], [5.09, 1.649, 5.489], [9.194, 1.832, 6.53], [2.89, 1.575, 10.064], [2.972, 8.756, 11.582], [9.324, 9.931, 8.684], [8.425, 5.284, 11.023], [3.969, 6.852, 9.188], [2.619, 8.9, 7.8], [6.53, 4.688, 8.506], [2.006, 8.002, 12.661], [5.859, 2.762, 11.965], [3.077, 2.262, 8.632], [6.088, 8.315, 7.452], [6.265, 6.781, 6.961], [9.311, 6.501, 10.367], [1.63, 1.744, 12.329], [3.602, 1.123, 5.974], [4.297, 2.295, 12.173], [8.343, 5.433, 6.661], [1.749, 6.509, 8.162], [7.674, 9.565, 12.615], [9.835, 7.981, 13.072], [5.746, 3.326, 8.883], [9.194, 0.912, 9.387], [5.163, 7.4, 10.13], [5.972, 8.356, 9.084], [3.092, 10.142, 5.472], [4.138, 3.494, 8.732], [2.222, 2.797, 18.079], [0.241, 7.835, 23.505], [0.29, 9.586, 25.46], [6.594, 0.907, 19.921], [1.656, 9.585, 23.985], [1.276, 7.824, 19.935], [6.647, 2.654, 21.835], [6.905, 2.578, 24.003], [10.358, 7.827, 21.399], [5.493, 0.833, 23.515], [7.942, 2.509, 20.143], [3.798, 7.66, 19.904], [9.496, 4.329, 25.095], [9.35, 6.028, 21.588], [8.348, 9.582, 25.525], [10.433, 4.279, 21.443], [4.21, 6.582, 17.472], [8.016, 4.328, 23.716], [6.155, 6.406, 18.803], [6.904, 6.079, 24.003], [3.091, 9.583, 25.519], [8.35, 6.082, 25.525], [1.655, 2.584, 23.982], [6.629, 9.536, 21.855], [5.209, 7.845, 21.43], [0.408, 1.03, 17.306], [6.284, 0.649, 15.942], [6.908, 9.58, 23.999], [1.362, 9.573, 21.852], [3.804, 0.803, 19.896], [5.534, 2.578, 25.476], [5.489, 4.328, 23.517], [1.654, 6.085, 23.985], [2.771, 7.835, 23.701], [9.064, 4.252, 19.879], [8.019, 7.83, 23.712], [9.495, 7.831, 25.095], [5.248, 4.357, 21.37], [6.625, 6.139, 21.658], [5.49, 7.824, 23.516], [8.349, 2.578, 25.528], [9.497, 0.832, 25.094], [5.535, 6.077, 25.476], [2.608, 9.593, 20.16], [0.239, 4.334, 23.503], [5.217, 0.844, 21.362], [7.993, 8.365, 15.295], [9.324, 9.597, 21.633], [0.292, 2.584, 25.46], [2.542, 2.43, 20.141], [4.1, 2.69, 21.485], [4.238, 4.332, 25.097], [5.534, 9.581, 25.466], [2.445, 6.076, 20.217], [3.969, 4.538, 19.535], [2.773, 0.832, 23.699], [9.334, 2.53, 21.666], [4.238, 7.831, 25.097], [4.058, 9.539, 21.63], [4.04, 6.006, 21.643], [10.475, 0.786, 21.404], [2.769, 4.337, 23.701], [0.291, 6.082, 25.461], [7.871, 9.704, 20.121], [0.244, 0.838, 23.503], [4.239, 0.831, 25.096], [1.345, 0.75, 19.91], [1.38, 2.46, 21.858], [8.022, 0.831, 23.708], [7.953, 5.957, 19.989], [3.092, 2.584, 25.512], [3.092, 6.085, 25.516], [5.213, 4.852, 18.082], [5.407, 2.819, 17.635], [6.512, 4.151, 19.682], [6.197, 2.493, 16.003], [0.177, 4.184, 14.121], [8.815, 0.381, 15.807], [10.322, 3.463, 12.435], [1.751, 5.654, 18.009], [3.731, 4.426, 16.684], [9.692, 1.848, 16.465], [9.282, 4.997, 14.909], [7.897, 2.848, 15.379], [1.727, 4.167, 15.085], [10.404, 2.402, 14.803], [0.783, 5.79, 13.39], [1.33, 6.122, 21.886], [4.818, 8.124, 18.194], [1.994, 4.212, 17.045], [5.977, 8.73, 19.596], [10.453, 3.782, 16.901], [5.809, 8.754, 16.805], [6.657, 4.643, 16.621], [8.093, 9.465, 17.968], [8.676, 5.929, 17.894], [1.445, 4.266, 20.14], [8.57, 4.566, 16.786], [7.462, 9.624, 16.331], [3.459, 9.273, 18.118], [9.097, 0.833, 19.827], [8.714, 7.82, 19.998], [8.456, 2.657, 17.766]]}, "structure_after_r2SCAN": {"cell_angstrom": [10.5, 10.5, 31.0], "elements": "O Si Si O O Si Si O O Si O O O O O O Si Si O O O O O Si O O O O O Si O O Si Si Si O O O O O Si O Si O O Si O Si O O O O O O Si Si Si O Si O Si O O O O O Si Si Si O O O O O O O Hf O O Hf Hf O Hf O Hf O O Hf O O O Hf O O Hf O Hf O O Hf O O O O Hf O O O Hf Hf O O O Hf O Hf O Hf O O O Hf O Hf O Hf O O O Hf O O Hf O O Hf O Hf O O O Hf O O Nb O O W W O O O O W O O O O O O W W O O O O O O O Nb W O O O O", "tags": "0111011010010010000011001111000001011000110100110100011000110100110110001221211212112121121222211112112222122112222121112112211212111221221121221111111111111111111111111111111", "positions_angstrom": [[3.617, 1.126, 7.605], [0.076, 1.896, 11.904], [7.968, 0.554, 12.082], [7.99, 0.683, 10.459], [2.63, 7.328, 5.779], [7.014, 5.574, 11.826], [3.061, 1.36, 11.651], [6.095, 4.151, 6.016], [7.374, 6.791, 12.877], [1.507, 3.139, 6.401], [9.418, 0.23, 6.232], [2.146, 8.475, 10.202], [2.141, 4.634, 6.162], [0.182, 6.115, 6.224], [6.103, 2.829, 10.359], [10.441, 2.784, 6.069], [6.279, 2.517, 6.206], [1.749, 6.162, 6.555], [7.219, 9.412, 7.084], [8.988, 1.961, 8.155], [3.202, 10.28, 11.966], [9.46, 0.957, 12.617], [2.459, 2.173, 5.505], [8.832, 9.543, 7.185], [6.352, 4.231, 12.48], [4.467, 8.164, 11.388], [8.556, 7.846, 10.832], [5.176, 2.74, 14.88], [9.32, 8.074, 6.789], [2.61, 7.685, 8.874], [4.846, 8.746, 6.545], [6.202, 2.205, 7.805], [6.778, 5.261, 7.006], [8.325, 8.063, 12.449], [9.443, 6.507, 7.16], [10.4, 1.571, 10.308], [6.817, 1.579, 12.577], [1.699, 2.822, 7.996], [9.465, 6.393, 8.792], [7.808, 2.2, 5.754], [0.622, 7.103, 12.553], [5.964, 6.168, 10.748], [3.26, 8.761, 6.322], [0.293, 6.528, 11.062], [5.09, 1.649, 5.489], [9.194, 1.832, 6.53], [2.897, 1.574, 10.063], [2.959, 8.736, 11.589], [9.324, 9.931, 8.684], [8.409, 5.263, 11.012], [3.969, 6.852, 9.188], [2.619, 8.9, 7.8], [6.53, 4.688, 8.506], [2.005, 7.955, 12.659], [5.861, 2.744, 11.962], [3.077, 2.262, 8.632], [6.088, 8.315, 7.452], [6.265, 6.781, 6.961], [9.316, 6.475, 10.373], [1.631, 1.74, 12.328], [3.602, 1.123, 5.974], [4.3, 2.276, 12.178], [8.343, 5.433, 6.661], [1.749, 6.509, 8.162], [7.681, 9.542, 12.618], [9.834, 7.948, 13.081], [5.746, 3.326, 8.883], [9.192, 0.912, 9.392], [5.163, 7.399, 10.132], [5.972, 8.356, 9.084], [3.092, 10.142, 5.472], [4.138, 3.494, 8.732], [2.226, 2.577, 18.25], [0.159, 7.536, 23.673], [0.208, 9.288, 25.628], [6.544, 0.63, 20.094], [1.574, 9.286, 24.153], [1.243, 7.53, 20.112], [6.577, 2.364, 22.001], [6.822, 2.279, 24.171], [10.306, 7.541, 21.57], [5.411, 0.534, 23.683], [7.885, 2.233, 20.337], [3.796, 7.331, 20.03], [9.414, 4.03, 25.263], [9.29, 5.732, 21.749], [8.266, 9.284, 25.693], [10.391, 3.989, 21.606], [4.277, 6.32, 17.521], [7.934, 4.029, 23.884], [6.149, 6.154, 18.946], [6.822, 5.78, 24.171], [3.009, 9.284, 25.687], [8.268, 5.783, 25.693], [1.573, 2.285, 24.15], [6.564, 9.245, 22.012], [5.17, 7.554, 21.59], [0.485, 0.863, 17.275], [6.332, 0.495, 16.087], [6.826, 9.281, 24.166], [1.294, 9.282, 22.01], [3.749, 0.495, 20.06], [5.452, 2.279, 25.643], [5.407, 4.029, 23.685], [1.572, 5.786, 24.152], [2.688, 7.536, 23.869], [9.034, 3.955, 20.027], [7.937, 7.531, 23.879], [9.412, 7.532, 25.263], [5.198, 4.071, 21.543], [6.569, 5.854, 21.814], [5.408, 7.525, 23.684], [8.267, 2.279, 25.696], [9.415, 0.533, 25.262], [5.453, 5.778, 25.644], [2.552, 9.286, 20.316], [0.157, 4.035, 23.671], [5.157, 0.544, 21.521], [7.941, 8.218, 15.398], [9.258, 9.314, 21.799], [0.21, 2.285, 25.628], [2.476, 2.112, 20.294], [4.041, 2.411, 21.606], [4.156, 4.033, 25.265], [5.452, 9.282, 25.634], [2.417, 5.794, 20.41], [3.972, 4.327, 19.681], [2.691, 0.534, 23.867], [9.268, 2.249, 21.85], [4.156, 7.532, 25.265], [3.991, 9.222, 21.781], [3.98, 5.715, 21.84], [10.415, 0.499, 21.57], [2.687, 4.038, 23.869], [0.208, 5.783, 25.629], [7.833, 9.424, 20.277], [0.162, 0.539, 23.671], [4.157, 0.532, 25.263], [1.282, 0.443, 20.053], [1.312, 2.157, 22.013], [7.939, 0.532, 23.876], [7.919, 5.67, 20.161], [3.01, 2.285, 25.68], [3.01, 5.786, 25.684], [5.187, 4.597, 18.229], [5.436, 2.614, 17.765], [6.482, 3.889, 19.86], [6.266, 2.35, 16.123], [0.218, 4.132, 14.197], [8.844, 0.171, 15.906], [10.303, 3.428, 12.491], [1.797, 5.412, 18.212], [3.72, 4.164, 16.805], [9.717, 1.664, 16.49], [9.355, 4.899, 15.074], [7.952, 2.697, 15.439], [1.708, 4.135, 15.217], [10.432, 2.345, 14.865], [0.772, 5.753, 13.449], [1.256, 5.832, 22.055], [4.813, 7.857, 18.333], [1.989, 3.992, 17.216], [5.945, 8.465, 19.745], [10.491, 3.591, 17.071], [5.803, 8.593, 16.985], [6.715, 4.393, 16.79], [8.114, 9.241, 18.107], [8.71, 5.699, 18.068], [1.434, 3.978, 20.327], [8.634, 4.376, 16.924], [7.457, 9.447, 16.485], [3.414, 8.953, 18.27], [9.046, 0.568, 19.991], [8.678, 7.539, 20.158], [8.494, 2.404, 17.809]]}, "run_times": ["melt and quench of 2 cells with the learned potential PET-MAD, 64 runs (175 atoms): 2,221 to 6,387 s each on 4 vCPUs (AMD EPYC, Intel Xeon).", "r²SCAN relaxation, 128 runs (175 atoms): 112 to 1,471 s each on 16 vCPUs (AMD EPYC, Intel Xeon).", "HSE06 single point, 4 runs (175 atoms): 628 to 1,194 s each on 16 vCPUs (AMD EPYC, Intel Xeon)."]}